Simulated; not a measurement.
{"formula": "VN", "space_group": "Fm-3m", "property": "sound speeds, the Debye temperature, and rough estimates of the thermal conductivity", "method": {"name": "Christoffel's equation for sound, starting from the crystal as relaxed in optB88-vdW", "program": "VASP 6.6.1", "run_in": "optB88-vdW", "by_quantity": ["Debye temperature, longitudinal speed of sound, transverse speed of sound: optB88-vdW, from the elastic constants"], "in_general": "The elastic constants, from strained cells in the ground state's own method, give the speeds and the Debye temperature. Cahill's model gives the conductivity of a glass, and Slack's formula a rough one for the crystal, with no scattering calculated and the anharmonicity guessed from Poisson's ratio. In our test on 51 measured crystals, with r²SCAN's elastic constants, Slack's was typically off by a factor of 2.6, either way. The ground state's own program gives the stresses. Our own scripts fit the elastic constants to them, and apply the published formulas."}, "structure": {"cell": {"a": 4.116}, "sites": [["V", "4a", 0, 0, 0], ["N", "4b", 0.5, 0.5, 0.5]], "relaxed_in": "optB88-vdW", "starting_structure": "a measured one from the Crystallography Open Database"}, "values": {"longitudinal_sound_speed_of_a_polycrystal_in_km/s": 9.27, "shear_sound_speed_of_a_polycrystal_in_km/s": 5.05, "Debye_mean_of_the_sound_speeds_in_km/s": 5.59, "highest_sound_speed_in_any_direction_in_km/s": 10.01, "lowest_sound_speed_in_any_direction_in_km/s": 4.49, "acoustic_impedance_of_a_polycrystal_in_MRayl": 57.3, "Debye_temperature_from_the_elastic_constants_in_K": 809, "least_lattice_thermal_conductivity_at_300_K_by_Cahill's_model_in_W/(m_K)": 1.68, "lattice_thermal_conductivity_at_300_K_by_Slack's_formula_in_W/(m_K)": null}, "notes_on_the_results": {"notes": ["Sound, from the elastic constants by VASP's optB88-vdW: in a polycrystal 9.27 km/s lengthwise and 5.05 in shear, from a bulk modulus of 321 GPa, a shear modulus of 158 GPa and a density of 6.19 g/cm³. Its acoustic impedance is 57.3 MRayl.", "The three waves' speeds in km/s are 10.01, 4.49 and 4.49 along a. Over all directions they range from 4.49 to 10.01.", "Debye temperature: 809 K, from a mean speed of 5.59 km/s, which is over the single crystal's directions and weights the slowest waves most.", "Cahill's model gives 1.68 W/(m K) at 300 K for the conductivity that its lattice would have as a glass, which is roughly the least that it could have.", "In optB88-vdW it is a metal, whose electrons carry and scatter heat, so Slack's estimate is left out."]}, "run_times": {"this_calculation": ["The learned potential PET-OMat, finite-difference Hessian to precondition DFT's relaxation, 2 runs (2 atoms): 1 s each on 4 vCPUs (AMD EPYC).", "VASP, optB88-vdW relaxation in a fixed cell for the elastic constants, 2 runs (2 atoms, 28×28×28 k-mesh, 1 step): 97 s to 1.9 min each on 16 vCPUs.", "Together these used 56 vCPU-minutes."]}}